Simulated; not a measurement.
{"formula": "La4In3Sn", "space_group": "I4/mmm", "property": "optical response and colour of a metal", "method": {"name": "r²SCAN", "program": "dft", "known_error": "In our tests on 21 metals, its reflectance near 633 nm missed the measured one by 4 percentage points in the median, but by 19 to 28 in copper, TiN and AuAl₂, and in an earlier test by 38 in VN."}, "notes": ["The spectrum is that of independent particles, without local fields or spin–orbit coupling. The free electrons' damping isn't calculated, but taken as 0.1 eV. The transitions between bands are smeared by 0.1 eV, and their lifetimes, which would smooth peaks and dips, are left out.", "A reflectance is a flat surface's at normal incidence, and the colour is that of its mirror reflection in daylight. They and ε are means over polarisations. The film is free-standing and has that mean ε, and the sunlight is AM1.5G. The sphere is far smaller than the wavelength, and a value for a range is a mean over photon energy.", "r²SCAN misplaces the f levels of La, so the transitions from or to them are unreliable.", "The lowest plasmon is taken as the first energy at which ε₁ rises through zero with an ε₂ under 2, or under 5 if that zero is sharp. The strongest peak of energy loss can lie far higher. Over 8 eV ε₁ often grazes zero, so the plasmon can be many eV wide, and another zero could have counted. Its energy hasn't been tested against measurement."], "caution": "The crystal's structure or ground state is in some doubt; see the notes after the results.", "values": {"unscreened_plasma_energy_of_free_electrons_eV": 3.23, "polarisation_of_plasmon_and_onset": "none, as they are those of the mean ε", "lowest_plasmon_eV": 11.78, "interband_onset_eV": null, "reflectance_percent": {"450 nm": 58, "550 nm": 57, "633 nm": 62, "650 nm": 62}, "permittivity_at_633_nm": {"ε1": -7.5, "ε2": 20}, "interband_ε2": {"0.5 eV": 37, "0.75 eV": 42, "1 eV": 50, "1.25 eV": 37, "1.5 eV": 31, "2 eV": 19, "3 eV": 9.8, "5 eV": 5.8}, "plasmonic_quality_−ε1/ε2_at_633_nm": 0.38, "colour_CIELAB": {"L*": 81, "a*": 3, "b*": 1, "C*": 3}, "sunlight_absorbed_by_an_opaque_piece_percent": 39, "daylight_through_a_10_nm_film_percent": 26, "width_of_hyperbolic_range_eV": 0.0, "absorption_of_a_small_sphere_in_water_um2_per_um3": {"400 to 700 nm": 19, "700 to 1350 nm": 4.3}, "mean_interband_ε2_from_800_to_2500_nm": 40}, "structure": {"cell": {"a": 5.645, "c": 15.541}, "sites": [["La", "8g", 0, 0.5, 0.1247], ["In", "2a", 0, 0, 0], ["In", "4e", 0, 0, 0.2465], ["Sn", "2b", 0, 0, 0.5]], "relaxed_in": "r²SCAN", "starting_structure": "a calculated one from the Alexandria database"}, "ground_state": {"method": "r²SCAN", "program": "dft", "energy_above_hull_meV_per_atom": 72, "magnetic_order": "none"}, "notes_on_the_results": {"notes": ["The free electrons' plasma energy is 3.23 eV (3.3 across c and 3.2 along c). The mean ε₁ first rises through zero at 0.55 eV, but with an ε₂ of 42 that is too damped to count as a plasmon. The lowest zero that is sharp, or has little loss, is the plasmon at 11.78 eV.", "Up to 8 eV, the mean ε₂ of the transitions between bands has local peaks of 50 at 1.0 eV and 7.5 at 5.6 eV. It is already over 1 at 0.3 eV, the lowest energy that is looked at, so no onset is given. A clear window, in which it stays under 1 just above the plasmon, is looked for only where the plasmon lies under 5 eV.", "Between 0.5 and 5 eV, a small sphere of it in water absorbs with its most prominent peak at 4.20 eV, where its cross-section for each volume is 82 μm² per μm³ and ε is −2.4 + 5.1i for the polarisation that absorbs most. The sphere's plasmon needs ε₁ near −3.5 and a small ε₂.", "From 1.01 eV to 1.31 eV, ε₁ is negative for one polarisation and positive for another. But to count as hyperbolic it has to be larger in size than ε₂ in both, and no such range is 0.05 eV wide. Within that stretch it comes nearest at 1.09 eV, where ε is −5.3 + 45i across c and 6.2 + 48i along c.", "The remaining notes are on the crystal's structure and ground state.", "Another structure of this formula, one built by analogy with a form of La₄Pb₃Sn, in space group Pmm2, lies 56 meV per atom below the crystal."]}, "run_times": {"this_property": ["r²SCAN single point with independent-particle optics (8 atoms, 243 k-points, 165 bands, k·p interpolation between the k-points): 2.0 min on 4 vCPUs (AMD EPYC)."]}}